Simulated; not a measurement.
{"formula": "La5NiPb3", "space_group": "P6_3/mcm", "property": "a calculation that gave no result", "of": {"calculation": "the spins' linear response", "settings": {"transition": "Curie", "functional": "r2SCAN"}}, "method": {"name": "the spins' linear response, for the crystal as relaxed in r²SCAN", "program": "dft"}, "caution": "The crystal's structure or ground state is in some doubt; see the notes after the results.", "structure": {"cell": {"a": 9.609, "c": 7.253}, "sites": [["La", "4d", "1/3", "2/3", 0], ["La", "6g", 0.2369, 0, 0.25], ["Ni", "2b", 0, 0, 0], ["Pb", "6g", 0.5981, 0, 0.25]], "relaxed_in": "r²SCAN", "starting_structure": "a calculated one from the Materials Project"}, "ground_state": {"method": "r²SCAN", "program": "dft", "energy_above_hull_meV_per_atom": 42, "magnetic_order": "ferromagnetic", "kind_of_order_is_decided_in_this_method": false}, "notes_on_the_results": {"notes": ["The calculation in r²SCAN gave no ordering temperature. In this calculation the moments die, so there is nothing to couple.", "The remaining notes are on the crystal's structure and ground state.", "The magnetic order is undecided, since the lowest states are too close to rank with confidence. DFT often gives a metal weak moments that the real one lacks, so this one's may not be real."]}, "run_times": {"this_calculation": ["r²SCAN single point (18 atoms, 36 k-points, spin-polarised, light settings): 72 s on 4 vCPUs (Intel Xeon)."]}}